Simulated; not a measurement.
{"formula": "MoSeS", "space_group": "P6_3mc", "property": "piezoelectric response", "method": {"name": "r²SCAN+rVV10, from the Berry phases and stresses of strained cells, the Born charges and the vibrations at Γ, at 0 K, with the response to a field in r²SCAN", "program": "dft", "known_error": "In our tests of r²SCAN on three crystals like wurtzite, d₃₃ was 2 to 20% from the measured one, and a soft crystal's coefficients, or those whose electrons' and atoms' parts largely cancel, can be much further off."}, "notes": ["The coefficients are the independent ones of one domain, in Voigt's notation, with x along a and y in the plane of a and b. e is for a held strain, and d for a free crystal."], "caution": "Some of these results are doubtful; see the notes after them.", "values": {"largest_longitudinal_e_C_per_m2": 0.27, "largest_longitudinal_d_pC_per_N": 5.4, "largest_shear_d_pC_per_N": 3.9, "size_of_hydrostatic_d_pC_per_N": 5.1, "largest_longitudinal_g_mV_m_per_N": 92.3, "largest_thickness_coupling_k2_percent": 2.4, "largest_shear_thickness_coupling_k2_percent": 1.1, "largest_clamped_film_e31f_C_per_m2": 0.03, "largest_harvesting_figure_GPa": 0.0, "e_C_per_m2": {"e15": 0.05, "e31": 0.03, "e33": 0.27}, "d_pC_per_N": {"d15": 3.3, "d31": -0.1, "d33": 5.4}, "elastic_constants_GPa": {"C11": 208, "C12": 52.7, "C13": 11.2, "C33": 50.3, "C44": 16.0}}, "structure": {"cell": {"a": 3.238, "c": 12.733}, "sites": [["Mo", "2b", "1/3", "2/3", 0], ["Se", "2b", "1/3", "2/3", 0.367], ["S", "2b", "1/3", "2/3", 0.6195]], "relaxed_in": "r²SCAN+rVV10", "starting_structure": "a calculated one from the Open Quantum Materials Database"}, "ground_state": {"method": "r²SCAN+rVV10", "program": "dft", "energy_above_hull_meV_per_atom": 6, "magnetic_order": "none"}, "notes_on_the_results": {"notes": ["The longitudinal e is largest in size along c, at +0.27 C/m². Of that, +0.10 comes from the electrons with the atoms held, and +0.17 from the atoms' shifts, to which the vibration at 297 cm⁻¹ (61% Se, 21% Mo and 18% S, by kinetic energy) gives +0.25.", "A plate's most nearly longitudinal thickness vibration has a coupling k² of up to 2.4%, with the plate's normal along c. Along it, the static permittivity with the cell held is 6.4, and the stiffness against stretching is 50 GPa. A shear thickness vibration's k² is up to 1.1%, with the normal along any direction 30° from c. Its motion is along (x, y, z) = (−0.41, 0.00, 0.91) if the normal lies between x and z, with an e of 0.18 C/m² in size and a stiffness at zero field of 36.7 GPa. The static permittivity along that normal is 8.7.", "In a film that its substrate holds in the plane, the transverse coefficient e₃₁,f, which is the charge on its faces for a stretch in the plane, is up to 0.03 C/m² in size, with the film's normal along any direction 55° from c. The harvesting figure e₃₁,f²/ε is under 0.1 GPa.", "In size, the largest longitudinal d is 5.4 pC/N, along c. The largest voltage coefficient g of a plate with electrodes on its faces, which is d over the free crystal's permittivity, both along its normal, is 92.3 mV m/N, along c. The largest shear coefficient of any cut is 3.9 pC/N in size, with the field along any direction 50° from c, and the shear in a plane that contains the field. The hydrostatic coefficient, which is the polarisation that an equal pressure on all sides gives, is 5.1 pC/N in size. For a field along the polar axis, in whichever sense gives the larger result, the least of the three principal strain coefficients is −0.1 pC/N. That is no further from zero than its error of 0.8 pC/N, so its sign isn't settled.", "The remaining notes are on the crystal's structure and ground state.", "At its size, the gap in r²SCAN+rVV10 is typically 20 to 40% too narrow, by our tests, and can be under half the real one."]}, "run_times": {"this_property": ["r²SCAN+rVV10 finite-difference Γ-point phonons with their ground state (6 atoms, 243 k-points): 18 s on 16 vCPUs (AMD EPYC).", "r²SCAN DFPT permittivity and Born charges with their ground state (6 atoms, 243 k-points, further k-points of its own for the field's response): 13 s on 4 vCPUs (AMD EPYC).", "r²SCAN+rVV10 single point with Berry-phase polarisation, 5 runs (6 atoms, 300 k-points): 22 to 63 s each on 4 vCPUs (AMD EPYC), summing to 3.1 min.", "Together these used 18 vCPU-minutes."]}}